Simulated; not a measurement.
{"formula": "UOs4P12", "space_group": "Im-3", "property": "magnetic ground state among collinear orders", "method": {"name": "r²SCAN", "program": "dft", "known_error": "On compounds of Ce, Yb and the actinides in our tests, it told rightly whether a magnet has a net moment or is an antiferromagnet in 29 of 41, and gave moments to 30 of 43 that have no magnetic order. Its competing phases and elements may have used any of our builds. Put on one zero, their energies agreed within 0.13 meV per atom in nine of ten, but about one magnetic run in fifty ended in another state."}, "notes": ["The moments are spins alone, and a site's is that within a sphere whose radius is about 0.4 of its atom's shortest bond.", "The values with spin–orbit coupling rest on a further run, with no atom moved and the spins started along c. All the others leave it out. A small change in an actinide's spin doesn't show that the coupling matters little.", "The polarisation is averaged over about 0.1 eV.", "A partly filled 5f shell has several states in r²SCAN, and a calculation can end in one that is up to 0.1 eV per atom above the lowest, with another gap and another ranking of the magnetic orders. In our tests, r²SCAN's volumes for metals with moments on uranium ran from 4% too small to 7% too large.", "The moments on uranium are the spins alone, without the orbital moment, which opposes the spin and is usually as large or larger. The real moments on uranium, and their order, may be quite different, and in many such metals they vanish.", "r²SCAN can give a metal moments that are too large, or that the real one lacks, and can choose the wrong order."], "caution": "Some of these results are doubtful; see the notes after them.", "structure": {"cell": {"a": 8.083}, "sites": [["U", "2a", 0, 0, 0], ["Os", "8c", 0.25, 0.25, 0.25], ["P", "24g", 0, 0.143, 0.3544]], "relaxed_in": "r²SCAN", "starting_structure": "a calculated one from the Alexandria database"}, "values": {"magnetic_order": "ferromagnetic", "kind_of_order_is_decided_in_this_method": false, "net_moment_μB_per_formula_unit": 2.05, "magnetisation_T": 0.09, "site_moments_μB": {"U": 2.16, "Os": -0.03}, "spin_polarisation_at_fermi_level_percent": 86, "with_spin_orbit": {"sizes_of_spin_moments_μB": {"U": 1.95}, "net_spin_moment_μB_per_formula_unit": 1.93}, "without_it_on_the_same_k_points": {"sizes_of_spin_moments_μB": {"U": 2.15}, "net_spin_moment_μB_per_formula_unit": 2.03}, "list_of_orders_from_another_structure_or_filling": [{"order": "spins opposed in half of the U–U pairs at 7.00 Å", "energy_meV_per_magnetic_atom": -159}, {"order": "parallel spins", "energy_meV_per_magnetic_atom": 0}, {"order": "spins opposed in all of the U–U pairs at 7.00 Å", "energy_meV_per_magnetic_atom": 23}, {"order": "no moments", "energy_meV_per_magnetic_atom": 1084}]}, "ground_state": {"method": "r²SCAN", "program": "dft", "energy_above_hull_meV_per_atom": 0}, "notes_on_the_results": {"notes": ["Opposed spins lay about as low or lower in the rougher runs, and that order may not have been relaxed in the structure by which parallel spins then gained, so the kind of order isn't decided.", "By their coarse meshes of k-points, the list's energies can be several meV off.", "One spin's valence bands overlap the other's conduction bands, or nearly do, so the crystal isn't a half-metal. For that and for its polarisation, the Fermi level is found with no smearing, since smearing would put it beyond both of those edges.", "This is the lowest state found from four collinear starts. The list's distances and energies, per U, are from rougher runs with fewer k-points, on the structure to which parallel spins first relaxed. With the two compared states relaxed and with the full k-points, the best other state lies 10.3 meV per U higher.", "Parallel spins gain 158 meV per U by a distortion that changes the crystal's symmetry, to which an opposed order led, and the comparison allows for that. Much of that gain may come from another filling of the f orbitals, and not from the atoms' moves.", "The list is from before parallel spins gained 158 meV per U, so its differences hold much of that gain, and aren't couplings of the spins.", "The majority spin has a gap of 0.13 eV, with the Fermi level within 0.05 eV of its upper edge. DFT can miss strong correlation in the 5f bands of uranium, so the real states at the Fermi level may be quite different.", "The ground state's bands, in r²SCAN, touch or overlap only slightly, and that functional can close a real gap."]}}